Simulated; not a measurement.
{"formula": "CeS", "space_group": "Fm-3m", "property": "the elastic constants, and the bulk, shear and Young's moduli", "method": {"name": "small strains, starting from the crystal as relaxed in PBE+D3", "program": "our DFT code", "run_in": "PBE+D3", "as_run": ["Our DFT code strained the relaxed crystal, in PBE+D3."], "in_general": "The cell is strained slightly along each independent direction, its atoms are relaxed, and the elastic constants are read from the stresses, in the ground state's own method and magnetic order. The moduli are Hill's means for a dense polycrystal at 0 K. They say how a perfect crystal gives at first, and nothing of when it yields or breaks. Our DFT code, VASP or ABINIT gives the forces and stresses, and our own scripts fit the constants to them. Outside our DFT code they also relax the atoms, and they correct VASP's stress for its cutoff."}, "notes": ["Our DFT code strained the relaxed crystal, in PBE+D3."], "caution": "Some of these results are doubtful; see the notes after them.", "values": {"bulk_modulus_in_GPa": 95, "shear_modulus_in_GPa": 55, "Young's_modulus_in_GPa": 138}, "structure": {"cell": {"a": 5.618}, "sites": [["Ce", "4a", 0, 0, 0], ["S", "4b", 0.5, 0.5, 0.5]], "relaxed_in": "PBE+D3", "starting_structure": "a measured one from the Crystallography Open Database"}, "notes_on_the_results": {"notes": ["Elastic constants in GPa (atoms relaxed under strains of about 2%): C₁₁ = 265, C₁₂ = 10.1, C₄₄ = 29.0.", "A polycrystal, by Hill's mean: bulk modulus 94.9 GPa, shear modulus 55.1 GPa, Young's modulus 138 GPa, Poisson's ratio 0.26. The crystal is so anisotropic that the mean is only a rough guide, since Reuss's and Voigt's bounds put the shear modulus between 41.9 and 68.3 GPa."]}, "run_times": {"this_calculation": ["Our DFT code, PBE+D3 relaxation in a fixed cell for the elastic constants, 2 runs (2 atoms, 21×21×21 k-mesh, 1 step): 6 to 7 s each on 16 vCPUs."]}}